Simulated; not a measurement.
{"formula": "NiCuBi", "space_group": "P4/nmm", "property": "electric field gradients and quadrupole couplings", "method": {"name": "r²SCAN", "program": "our DFT code", "known_error": "In our tests on 74 crystals, 83 quadrupole couplings of various elements lay typically 10% from the measured ones, and within 25% four times in five, though small ones can be far off."}, "notes": ["The gradients are for atoms at rest. Vzz is the tensor's principal value of largest size. A coupling is the size of eQVzz/h, for the isotope's tabulated quadrupole moment Q (Stone, IAEA, INDC(NDS)-0833, 2021, and for Bi arXiv:2503.19488). The gradients are calculated with harder PAW data than usual, which can change the gradients at elements other than Bi by about a tenth.", "Spin–orbit coupling is left out, which can move the gradients at and beside Bi. In our tests it moved some heavy elements' by next to nothing, and Bi's in Bi₂Se₃ by over half.", "The gradient at Ni is less sure than the known error says. In our repeats of gradients over 0.3 × 10²¹ V/m² that passed our other checks, our DFT code's and VASP's sizes differed by over a quarter at 17 of 48 sites of Ni and 12 of 44 of Ir, against 4% of all others."], "caution": "Some of these results are doubtful; see the notes after them.", "values": {"sites": {"Ni": {"Vzz_1e21_V_per_m2": 1.79, "asymmetry": 0.0, "isotope": "61Ni", "quadrupole_coupling_size_MHz": 7.02, "highest_NQR_line_MHz": 3.51}, "Cu": {"Vzz_1e21_V_per_m2": -0.07, "asymmetry": 0.0, "isotope": "63Cu", "quadrupole_coupling_size_MHz": 0.356, "highest_NQR_line_MHz": 0.178}, "Bi": {"Vzz_1e21_V_per_m2": -20.2, "asymmetry": 0.0, "Vzz_axis": "along c (towards a neighbouring Cu)", "isotope": "209Bi", "quadrupole_coupling_size_MHz": 206, "highest_NQR_line_MHz": 34.3}}}, "structure": {"origin_choice": 2, "cell": {"a": 4.044, "c": 6.129}, "sites": [["Ni", "2a", 0.75, 0.25, 0], ["Cu", "2c", 0.25, 0.25, 0.2401], ["Bi", "2c", 0.25, 0.25, 0.7047]], "relaxed_in": "r²SCAN", "starting_structure": "a calculated one from the Alexandria database"}, "ground_state": {"method": "r²SCAN", "program": "our DFT code", "energy_above_hull_meV_per_atom": 100, "magnetic_order": "none"}, "notes_on_the_results": {"notes": ["By Löwdin's projections, Bi's p orbital along the axis of Vzz holds 1.25 electrons, and the two across it 1.16 each on average. These counts move charge from anions to cations, so they compare only between sites with like neighbours, and to about 0.03 electron. In our tests an imbalance of under 0.2 electron followed the gradient poorly.", "At Ni and Cu, a coarser mesh of k-points may change the gradient by up to a quarter, or by 0.04 × 10²¹ V/m² where it is small."]}, "run_times": {"this_property": ["Our DFT code, r²SCAN single point with electric field gradients (6 atoms, 3,920 k-points, 800 eV cutoff): 43 s on 16 vCPUs (Intel Xeon).", "Our DFT code, r²SCAN single point with electric field gradients (6 atoms, 1,792 k-points, 800 eV cutoff): 84 s on 4 vCPUs (Intel Xeon).", "Our DFT code, r²SCAN single point (6 atoms, 864 k-points): 28 s on 4 vCPUs (Intel Xeon).", "Together these used 19 vCPU-minutes."]}}